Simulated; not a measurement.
{"property": "XPS core-level shifts at a defect", "host": "silicon", "formula": "Si", "space_group": "Fd-3m", "defect": "an interstitial Zn", "symbol": "Zn_i(0)", "charge": 0, "series": ["Core-level shifts of Zn in silicon", "Core-level shifts of the host's atoms around an interstitial guest in silicon"], "method": "Every value is calculated by DFT, and not measured, in the plane-wave PAW program VASP 6.6.1. The cell has 216 sites, on a lattice from r²SCAN in our DFT code, with one mean-value k-point, a cutoff of 320 eV, a finer grid for the density than usual and the PAW files Si_GW and Zn. The start is the lowest state of this charge in an earlier search of many sites, shapes and spins, in r²SCAN and HSE06. Its relaxation is in the meta-GGA r²SCAN, as a closed shell. That state's bonds, charges and core levels are used to choose at most three atoms, within 5.5 Å of the defect. On that structure, r²SCAN, the screened hybrid HSE06 and the GGA PBEsol give each one's binding energy as the difference of two total energies (ΔSCF), without and with a whole core hole. Its electron leaves the cell, the valence electrons relax, and the atoms and the other core electrons are held. The hole has no spin, and there is no spin–orbit coupling. Such an energy holds a constant of the PAW file, so only its shift is given, from a reference in the same supercell. Our own code aligns each cell with the perfect one by its far atoms' core levels, and takes out the potential of a charged defect's images, as Kumagai and Oba's point charges (Phys. Rev. B 89, 195205) in the crystal's calculated static permittivity. The warm-ups start from neutral atoms' density, which in a charged cell draws a harmless warning from VASP's mixer (BRMIX).", "definitions": "A positive shift is to a higher binding energy. It's that between two peaks of one sample, with one Fermi level, in the limit of few defects. A defect that moves the Fermi level also moves all the peaks together, which isn't counted. A charged defect's own potential is counted, with no screening by free carriers or by a nearby defect of the other sign. The initial-state part is from the Kohn–Sham core level in the ground state, and the screening part is the rest, which is negative where the electrons screen the hole better than at the reference. The final state is the one that an SCF with a closed shell reached, and there are no satellites, widths or intensities. Few atoms lie beside a dilute defect, so a shift doesn't show that its peak could be seen. A small v is a vacancy.", "lab_check": "This method missed its lab check, whose mark was a mean miss of 25%. On 36 shifts of a host's atom with one or two known bonds changed, r²SCAN's mean miss was 0.63 eV, or 56% of the measured shifts' mean size (59% in HSE06 and 52% in PBEsol). Of the 34 that were measured at 0.3 eV or more, it gave 33 the right sign and 1 almost no shift, but it gave the smaller shift of Si–H in silicon the wrong sign. All are lines of O, C, Si, Ge or As, so no metal's line was checked, and none was measured at a lone defect in a bulk crystal. They are of the same bond at a surface, at an interface or in a film, where its strain, screening and charge differ. Our shift was too large in 13 of the 14 where our defect was charged (mostly O–H), and too small in 15 of the 22 where it was neutral. On 6 shifts between two forms of a guest, mostly in heavily doped or implanted samples, r²SCAN's mean miss was 2.55 eV (89%), with every sign right. Most of that miss is from two shifts in SiO₂ between forms of opposite charge, which it made about 2.5 times too large.", "known_error": "In our tests in r²SCAN, a cell about twice as large moved 35 shifts at 16 charged defects by a mean 0.02 eV (1.5% of their mean size) and at most 0.08, and 12 shifts at 6 neutral ones by a mean 0.04 eV (6%) and at most 0.15, at a deep defect in silicon. A cutoff of 600 eV with harder PAW files for the light elements moved 20 shifts by a mean 0.01 eV (0.7%). Like atoms' core levels in the perfect cells differ by up to 0.04 eV, and mostly by under 0.01, so a shift of under 0.1 eV means little. Searching 47 defects again, with three times the random moves, found a state that was over 0.1 eV lower at 5 of their 154 stable charges (3%), all in oxides.", "notes": ["With one k-point, atoms that should be alike beside a deep defect in silicon can differ in their places and shifts, and the most shifted of them is the one given. ", "In our tests on a few gas molecules, the frozen core of this PAW file for Si made Si 2p shifts about 10% larger than all-electron ΔSCF's in PySCF with bonds to F or Cl, and about 20% with bonds to O."], "lines": [{"line": "Zn 2p", "atom": "Zn1", "which": "the defect's own Zn", "neighbours_in_r²SCAN": "10 Si at 2.45 to 2.77 Å", "against": "the line of Zn_Si(-2) in the same crystal", "shift_eV": {"r²SCAN": 1.73, "HSE06": 1.76, "PBEsol": 1.58}, "agreement_between_methods": "The three methods agree on the sign. They span 0.18 eV, or 11% of their mean size.", "parts_in_r²SCAN_eV": {"initial_state": 1.58, "screening": 0.15}, "alignment_and_images_included_in_r²SCAN_eV": 0.49, "reference_sites_in_r²SCAN": [{"neighbours": "4 Si at 2.34 Å"}]}, {"line": "Si 2p", "atom": "Si5", "which": "the Si whose bonds the defect changes most, or one of several such, which is on or near a site of its own, 2.5 Å from the nearest part of the defect", "neighbours_in_r²SCAN": "4 Si at 2.36 to 2.41 Å and 1 Zn at 2.46 Å", "against": "the line of Si in the perfect crystal", "shift_eV": {"r²SCAN": 0.25, "HSE06": 0.25, "PBEsol": 0.24}, "agreement_between_methods": "The three methods agree on the sign. They span 0.01 eV, or 4% of their mean size.", "parts_in_r²SCAN_eV": {"initial_state": 0.35, "screening": -0.1}, "alignment_and_images_included_in_r²SCAN_eV": 0.04, "reference_sites_in_r²SCAN": [{"neighbours": "4 Si at 2.36 Å"}]}], "structure_in_r²SCAN": {"shape": "One Zn lies between the sites, with 10 Si at 2.45 to 2.77 Å.", "largest_force_eV_per_Å": 0.02, "triplet_above_the_closed_shell_at_this_structure_and_k_point_eV": 0.47, "nearest_and_most_shifted_atoms": {"columns": "atom, x, y and z (Å from the defect's middle), and initial-state shift (eV; Si 2p and Zn 2p) from its own site in the perfect crystal, or for one of the defect's own atoms from its reference", "rows": ["Zn1 0.000 0.000 0.000 +1.58", "Si2 1.430 -1.409 1.411 +0.31", "Si3 -1.411 -1.408 -1.431 +0.31", "Si4 -1.410 1.432 1.410 +0.31", "Si5 1.418 1.421 -1.419 +0.35", "Si6 0.012 -2.739 -0.013 +0.25", "Si7 0.013 0.015 2.741 +0.25", "Si8 -2.742 0.015 -0.013 +0.25", "Si9 2.768 0.008 -0.006 +0.24", "Si10 0.005 0.008 -2.768 +0.24", "Si11 0.006 2.770 -0.007 +0.24", "Si12 -1.357 -4.082 1.356 +0.05", "Si13 -1.357 -1.354 4.084 +0.05", "Si14 -4.085 -1.354 1.356 +0.05", "Si15 1.376 -4.088 -1.377 +0.04", "Si16 1.376 1.379 4.090 +0.04"]}, "references": {"Zn_Si(-2)": "One Zn lies on a 4-fold site of Si, with 4 Si at 2.34 Å."}, "primitive_cell_Å": ["0.0000 2.7221 -2.7221", "-2.7221 -2.7221 0.0000", "0.0000 2.7221 2.7221"], "supercell_matrix": [[-3, -6, -3], [-3, 0, 3], [-3, 0, -3]], "nearest_image_Å": 16.3}, "run_times": ["r²SCAN relaxation in VASP, with core levels and a triplet's single point, 2 runs (216 to 217 atoms): 1,424 to 1,458 s each on 16 vCPUs (AMD EPYC).", "r²SCAN relaxation of the perfect cell in VASP, with core levels (216 atoms): 389 s on 16 vCPUs (AMD EPYC).", "r²SCAN single point in VASP, and its Bader charges in critic2 (216 atoms): 1,097 s on 16 vCPUs (AMD EPYC).", "r²SCAN single points without a core hole and with each, in VASP, from a semilocal warm-up, 3 runs (216 to 217 atoms): 480 to 1,923 s each on 16 vCPUs (AMD EPYC).", "HSE06 single point without a core hole, in VASP, from a semilocal warm-up, 3 runs (216 to 217 atoms): 1,147 to 1,727 s each on 16 vCPUs (AMD EPYC).", "HSE06 single point with a core hole, in VASP, from a semilocal warm-up, 4 runs (216 to 217 atoms): 831 to 1,643 s each on 16 vCPUs (AMD EPYC, Intel Xeon).", "PBEsol single points without a core hole and with each, in VASP, from a semilocal warm-up, 3 runs (216 to 217 atoms): 338 to 1,169 s each on 16 vCPUs (AMD EPYC, Intel Xeon).", "PBEsol single point without a core hole, in VASP, from a semilocal warm-up (216 atoms): 176 s on 16 vCPUs (AMD EPYC)."]}